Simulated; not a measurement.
{"formula": "CsNaHgTe2", "space_group": "I-4m2", "property": "relaxed structure and formation energy", "method": {"name": "r²SCAN+rVV10", "program": "dft"}, "notes": ["A learned potential took the relaxation's first steps, and DFT finished it. No distortion of lower symmetry was looked for, except any that an order of spins or orbitals brings, so the crystal may be unstable against one.", "The values with spin–orbit coupling rest on a further run, with no atom moved. All the others leave it out.", "The hull is built from a list of measured and predicted phases of these elements, in the same method. Most of those were relaxed by a learned potential and then loosely by DFT, which in a few left the potential's cell as it was.", "Without spin–orbit coupling, a narrow gap in r²SCAN+rVV10 of a compound of Sb, Te, Hg or Tl can be too wide as well as too narrow.", "With spin–orbit coupling a gap in r²SCAN+rVV10 is usually too narrow, so it needn't be nearer the real one than the gap without."], "values": {"formation_energy_eV_per_atom": -0.873, "energy_above_hull_meV_per_atom": 0, "cohesive_energy_eV_per_atom": 2.41, "band_gap_eV": 0.76, "gap_is_direct": true, "least_direct_gap_eV": 0.76, "density_g_per_cm3": 5.76, "volume_Å3_per_atom": 35.26, "magnetic_order": "none", "formation_energy_with_spin_orbit_eV_per_atom": -0.878, "band_gap_with_spin_orbit_eV": 0.6, "least_direct_gap_with_spin_orbit_eV": 0.6, "dimensions_of_bonding": 3, "is_polar": false, "nearest_neighbours_Å": {"Hg–Te": 2.96, "Na–Te": 2.96, "Cs–Te": 3.98}, "neighbours": {"Cs": "8 Te at 3.98 Å [CsTe₈ cube]", "Na": "4 Te at 2.96 Å and 4 Hg at 3.37 Å [NaTe₄ tetrahedron]", "Hg": "4 Te at 2.96 Å and 4 Na at 3.37 Å [HgTe₄ tetrahedron]", "Te": "2 Na at 2.96 Å, 2 Hg at 2.96 Å and 4 Cs at 3.98 Å"}, "lowest_mixture_of_other_formulas": [{"formula": "Cs2Hg3Te4", "space_group": "Ibam", "share_of_atoms": 0.45, "formation_energy_eV_per_atom": -0.629, "structure_is_by_analogy": true}, {"formula": "Na2Te", "space_group": "Fm-3m", "share_of_atoms": 0.3, "formation_energy_eV_per_atom": -1.104, "structure_is_from": "the Materials Project"}, {"formula": "Cs2HgTe2", "space_group": "Ibam", "share_of_atoms": 0.25, "formation_energy_eV_per_atom": -0.955, "structure_is_from": "our own calculations"}], "energy_above_that_mixture_meV_per_atom": -20}, "structure": {"cell": {"a": 4.761, "c": 15.556}, "sites": [["Cs", "2a", 0, 0, 0], ["Na", "2c", 0, 0.5, 0.25], ["Hg", "2d", 0, 0.5, 0.75], ["Te", "4e", 0, 0, 0.3633]], "relaxed_in": "r²SCAN+rVV10", "before_relaxation": {"source": "a guess, made by putting other elements into a known structure and scaling its cell", "space_group": "I-4m2", "cell": {"a": 4.868, "c": 15.795}, "sites": [["Cs", "2a", 0, 0, 0], ["Na", "2c", 0, 0.5, 0.25], ["Hg", "2d", 0, 0.5, 0.75], ["Te", "4e", 0, 0, 0.3552]]}}, "notes_on_the_results": {"notes": ["Through its 4 Te, Na shares edges with 4 Hg, and corners with 4 Na (Na–Te–Na 107°). Through its 4 Te, Hg shares edges with 4 Na, and corners with 4 Hg (Hg–Te–Hg 107°). That count leaves out Cs.", "The formation energy is relative to bcc Cs, bcc Na, solid Hg and trigonal Te.", "Another structure of this formula, one from Alexandria in space group Cmme, lies 9 meV per atom above the crystal.", "No moments survive from a start with parallel spins.", "The band gap is direct, at Γ."], "on_the_method": {"known_error": "On compounds with a large volume per atom in our tests, it missed measured formation enthalpies by 0.06 eV per atom and volumes by 1.7% on average. Its competing phases and elements may have used any of our builds. Put on one zero, their energies agreed within 0.13 meV per atom in nine of ten, but about one magnetic run in fifty ended in another state."}}, "run_times": {"relaxation_and_ground_state": ["The learned potential PET-MAD, first guess at the structure, which DFT may not use (5 atoms): 15 s on 4 vCPUs (AMD EPYC).", "r²SCAN+rVV10 single point, 3 runs (5 atoms): from 6 s (64 k-points) to 10 s (256 k-points) on 4 vCPUs (AMD EPYC), summing to 25 s.", "r²SCAN+rVV10 relaxation, 2 runs (5 atoms, 5 steps): 13 s (100 k-points) and 20 s (243 k-points) on 4 vCPUs (AMD EPYC).", "r²SCAN+rVV10 single point with band energies, 2 runs (5 atoms, 147 k-points): 8 s (bands at 3 k-points) and 17 s (bands at 87 k-points) on 4 vCPUs.", "r²SCAN+rVV10+SOC single point with band energies (5 atoms, 64 k-points, bands at 8 k-points): 26 s on 4 vCPUs (Intel Xeon).", "r²SCAN+rVV10+SOC single point with band energies (5 atoms, 64 k-points, with a search for the band edges over many further k-points): 9 s on 16 vCPUs (AMD EPYC).", "Together these used 11 vCPU-minutes."]}}